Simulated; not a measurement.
{"formula": "BiZn2O2(PO4)", "space_group": "Pnma", "property": "large polarons", "method": {"name": "r²SCAN, by Fröhlich's model and Feynman's solution of it, from the band masses, the Born charges and the vibrations at Γ", "program": "dft", "known_error": "In our tests on six simple semiconductors and halides, the electrons' coupling lay within 20% of the value that follows from measurements in five (listed by Devreese, arXiv:cond-mat/0004497) and was half of it in CuCl (whose measured phonon we took from memory), and holes, edges of d or f bands and compounds of Pb, Bi or Po weren't tested."}, "notes": ["Spin–orbit coupling is left out. Where an edge is made of the levels of Bi, other than s levels, it can change that carrier's mass severalfold, and the other values change with the mass.", "Masses are in electron masses, at the polar phonons' energy from each band edge, and α is the Fröhlich coupling. The model leaves out short-range forces, which can trap a carrier whatever its α.", "Here k is in the reciprocal vectors of the cell that is given.", "The remaining notes are on the crystal's structure and ground state.", "With spin–orbit coupling a gap in r²SCAN is usually too narrow, so it needn't be nearer the real one than the gap without."], "caution": "The crystal's structure or ground state is in some doubt; see the notes after the results.", "values": {"electron_frohlich_coupling": 3.59, "electron_polaron_binding_meV": 189, "electron_polaron_mass_m_e": 3.0, "hole_frohlich_coupling": 4.33, "hole_polaron_binding_meV": 231, "hole_polaron_mass_m_e": null, "mean_longitudinal_polar_phonon_meV": 50}, "structure": {"cell": {"a": 11.909, "b": 5.282, "c": 7.805}, "sites": [["Bi", "4c", 0.0994, 0.25, 0.0137], ["Zn", "4c", 0.3983, 0.25, 0.1938], ["Zn", "4c", 0.4083, 0.25, 0.7996], ["P", "4c", 0.1984, 0.25, 0.4744], ["O", "4c", 0.2449, 0.25, 0.2907], ["O", "4c", 0.293, 0.25, 0.6062], ["O", "8d", 0.0057, 0.5027, 0.8277], ["O", "8d", 0.1259, 0.0067, 0.494]], "relaxed_in": "r²SCAN", "starting_structure": "a calculated one from the Materials Project"}, "ground_state": {"method": "r²SCAN", "program": "dft", "energy_above_hull_meV_per_atom": 11, "magnetic_order": "none"}, "notes_on_the_results": {"notes": ["ε∞ is 3.79 and ε₀ is 14.5, and 1/ε∞ − 1/ε₀, as a mean over directions, is 0.192. The longitudinal polar modes that screen most lie between 17 and 132 meV. One mean stands for them only roughly.", "Electrons, at the zone-boundary point k = (0, 0, 0.5): the conductivity mass is 0.90, and α uses ⟨√m⟩² = 1.2, over 2 bands. Summed over the polar modes, α is 3.59, and with a mean phonon of 50 meV the length √(ħ/2mω) is 8.1 Å. The polaron is bound by 189 meV, and its mass is 3.0. With the band's anisotropy, the coupling adds to the polaron's mass, to first order, as α = 4.95 would in a round band. The bands' mixing, which is left out, would make the polaron heavier. By direction and band, the masses run from about 0.47 to 18 or more, so one mass stands for them only roughly. The band is no ellipsoid, and by a rough estimate its warping could change the polaron's mass by a tenth to a fifth.", "Holes, at Γ: the conductivity mass is 1.4, and α uses ⟨√m⟩² = 1.7. Summed over the polar modes, α is 4.33, and with a mean phonon of 50 meV the length √(ħ/2mω) is 6.7 Å. The polaron is bound by 231 meV, and its mass is 5.5. With the band's anisotropy, the coupling adds to the polaron's mass, to first order, as α = 5.81 would in a round band. By direction and band, the masses run from about 0.58 to 4.4 or more, so one mass stands for them only roughly. The polaron's mass counts as no value, since at so strong a coupling it rises steeply with any error in α, and the carrier may trap itself.", "Each band within 0.12 eV of an edge is calculated out to 0.4 Å⁻¹ from it, and interpolated smoothly between the calculated directions. The conductivity mass is from the carriers' mean squared speed in those bands, by Boltzmann's weights. Their kT is set to two fifths of the phonons' energy, so that a parabolic band's current would be carried at that energy.", "For the coupling and the range of masses, a band is taken as a parabola in each direction, which understates α and the polaron's mass where it flattens further out. Where it doesn't reach the phonons' energy, the parabola is fitted where it comes nearest to that, and is rough. In the coupling, a split-off band counts by its Boltzmann factor at 300 K, or is left out if it's over 0.04 eV away and flat in some direction. A polaron's mass is the conductivity mass times the factor that Feynman's whole solution gives for the ellipsoid that best fits its band.", "The remaining notes are on the crystal's structure and ground state.", "The ground state's band edges weren't searched for again with spin–orbit coupling, so its gap with that may be too wide.", "Without spin–orbit coupling, a wide gap in r²SCAN of an oxide of Bi is typically within about 10% of the measured edge of absorption."]}, "run_times": {"this_property": ["r²SCAN DFPT Γ-point phonons, permittivity and Born charges with their ground state (40 atoms, 24 k-points, further k-points of its own for the field's response): 4.1 min on 16 vCPUs (AMD EPYC).", "r²SCAN single point with band energies, 3 runs (40 atoms, 24 k-points): from 27 s (bands at 56 k-points) to 1.7 min (bands at 169 k-points) on 16 vCPUs, summing to 2.6 min.", "Together these used 1.8 vCPU-hours."]}}